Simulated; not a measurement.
{"formula": "SrLaCuSeS2", "space_group": "Cmcm", "property": "quasiparticle band gap", "method": {"name": "G₀W₀ from r²SCAN with the DFT code's correction for the incomplete basis and the self-energy's off-diagonal terms, without phonons or spin–orbit coupling, but for the values that name the coupling", "program": "The DFT code, with the basis correction and the off-diagonal terms from", "known_error": "In our tests on 40 compounds of Cu, G₀W₀ from r²SCAN with the basis correction and the self-energy's diagonal alone missed 26 measured band gaps by 0.3 eV on average (by 14% in the median) and by 0.8 at worst, and was too wide in 6 and too narrow in 20. It lay from 0.19 eV below to 0.78 eV above the 14 measured optical gaps, which excitons can lower, and differed from them by 7% in the median. Spin–orbit coupling was included in those tests."}, "notes": ["For the gap with spin–orbit coupling, each band edge is moved as the coupling moves it in r²SCAN.", "Excitons absorb light below this gap: by some tens of meV in a covalent semiconductor, by up to several tenths of an eV in an oxide, and by 1 to 4 eV where molecular ions or separate groups, such as NO₂⁻ or VO₄³⁻, hold them.", "Coordinates of k are in the reciprocal axes of the conventional cell."], "values": {"band_gap_eV": 2.6, "gap_type": "indirect", "valence_top_at": "Γ", "conduction_bottom_at": "zone-boundary point k = (0, 1, 0)", "least_direct_gap_eV": 2.69, "least_direct_gap_at": "zone-boundary point k = (0, 1, 0)", "numerical_error_eV": 0.25, "quasiparticle_weight_at_valence_top": null, "quasiparticle_weight_at_conduction_bottom": 0.79, "gap_between_the_same_states_in_r²SCAN_eV": null, "gap_between_the_same_states_with_bare_exchange_eV": null, "band_gap_with_spin_orbit_eV": 2.59, "least_direct_gap_with_spin_orbit_eV": 2.68}, "structure": {"cell": {"a": 4.081, "b": 13.135, "c": 11.086}, "sites": [["Sr", "4c", 0, 0.2392, 0.25], ["La", "4a", 0, 0, 0], ["Cu", "4c", 0, 0.5286, 0.25], ["Se", "4c", 0, 0.9163, 0.25], ["S", "8f", 0, 0.3635, 0.5847]], "relaxed_in": "r²SCAN+rVV10", "starting_structure": "a calculated one from the Open Quantum Materials Database"}, "ground_state": {"method": "r²SCAN+rVV10", "program": "dft", "energy_above_hull_meV_per_atom": 46, "band_gap_eV": 1.63, "magnetic_order": "none"}, "notes_on_the_results": {"notes": ["G₀W₀ starts from r²SCAN without rVV10, whose gap on this structure is 1.66 eV.", "On 24 k-points, with the screening and the empty bands cut off at 100 eV, G₀W₀'s gap is an unconverged 2.15 eV between the two states that form the edges with the basis correction, but before the bands mix. Extrapolating the mesh, from 12 and 24 points, changes that by +0.01 eV. The DFT code's own correction for the incomplete basis, taken from two further runs on that finer mesh, one without it and one with it and with the program's own choice of bands and screening cutoff, changes it by +0.42 eV. The self-energy's off-diagonal terms, which let the bands mix, are from one more run on that mesh, with more bands, and change the gap by +0.02 eV. The numerical error is about ±0.25 eV, mostly from the basis. The basis's share of that error isn't measured for this crystal, but is taken as 40% of the correction, and at least 0.25 eV. That of the mixing is taken as 1% of the gap.", "r²SCAN can mix the empty f levels of La with the d levels, which the off-diagonal terms can undo.", "The off-diagonal terms bring another state to the valence top, so its weight Z and the gaps between the same states aren't given.", "The compact d and f levels of Cu and La converge very slowly with the basis in GW, so where they form a band edge, the gap rests on the DFT code's correction for that basis, and may be off by a few tenths of an eV.", "Spin–orbit coupling changes r²SCAN's gap by under 0.02 eV.", "The quasiparticle equation is linearised, but for the off-diagonal terms' effect, which is the difference between its roots with and without them. The weights Z are from the runs without the basis correction.", "The DFT code gives the quasiparticle levels and their correction for the basis, and our own scripts extrapolate them in k-points and interpolate them onto a denser mesh of k-points."]}, "run_times": {"this_property": ["G₀W₀@r²SCAN quasiparticle energies with their ground state (12 atoms, 12 k-points, 743 bands, 100 eV screening cutoff): 83 s on 4 vCPUs (Intel Xeon).", "G₀W₀@r²SCAN quasiparticle energies with their ground state (12 atoms, 24 k-points, 743 bands, 100 eV screening cutoff): 73 s on 16 vCPUs (Intel Xeon).", "r²SCAN+rVV10 single point with band energies (12 atoms, 40 k-points, bands at 6 k-points): 18 s on 4 vCPUs (Intel Xeon).", "G₀W₀@r²SCAN quasiparticle energies without the basis correction, with their ground state (12 atoms, 24 k-points, 743 bands, 100 eV screening cutoff): 81 s on 4 vCPUs (Intel Xeon).", "G₀W₀@r²SCAN quasiparticle energies with the basis correction, with their ground state (12 atoms, 24 k-points, 468 bands, 100 eV screening cutoff): 69 s on 4 vCPUs (Intel Xeon).", "G₀W₀@r²SCAN quasiparticle energies with the basis correction and off-diagonal terms, with their ground state (12 atoms, 24 k-points, 561 bands, 100 eV screening cutoff): 6.1 min on 4 vCPUs (Intel Xeon).", "r²SCAN single point, 2 runs (12 atoms): 15 s (40 k-points) and 19 s (162 k-points) on 4 vCPUs (AMD EPYC).", "r²SCAN single point with band energies, 2 runs (12 atoms, 40 k-points): 12 s (bands at 8 k-points) and 29 s (bands at 51 k-points) on 4 vCPUs (AMD EPYC).", "r²SCAN+SOC single point with band energies (12 atoms, 40 k-points, with a search for the band edges over many further k-points): 25 s on 16 vCPUs (Intel Xeon).", "Together these used 72 vCPU-minutes."]}}